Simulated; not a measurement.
{"formula": "CsKLiBi", "space_group": "R3m", "property": "effective masses", "method": {"name": "r²SCAN+rVV10 without spin–orbit coupling or phonons, as the bare bands' conductivity masses, averaged over each edge's carriers at 300 K", "program": "The DFT code and BoltzTraP2 26.3.1", "known_error": "In our tests on two lead chalcogenides, of whose gaps spin–orbit coupling takes much, masses without it were about four times the measured ones or more."}, "notes": ["A carrier's mass is the harmonic mean over directions.", "The distance to the next band is the least at one k-point, among the states within 0.1 eV of the edge.", "Spin–orbit coupling splits a degenerate valence top, and can make the holes' density-of-states mass lighter.", "Coordinates of k are in the reciprocal axes of the conventional cell.", "The remaining notes are on the crystal's structure and ground state.", "Without spin–orbit coupling, the gap in r²SCAN+rVV10 of a compound of Pb, Bi or Po can be far wider than the real one, as it is in PbTe and Bi₂Te₃.", "With spin–orbit coupling a gap in r²SCAN+rVV10 is usually too narrow, so it needn't be nearer the real one than the gap without."], "caution": "Some of these results are doubtful; see the notes after them.", "structure": {"cell": {"a": 5.349, "c": 20.23}, "sites": [["Cs", "3a", 0, 0, 0], ["K", "3a", 0, 0, 0.1999], ["Li", "3a", 0, 0, 0.4511], ["Bi", "3a", 0, 0, 0.7835]], "relaxed_in": "r²SCAN+rVV10", "starting_structure": "a calculated one from the Alexandria database"}, "values": {"electron_mass_mₑ": 0.13, "electron_masses_by_direction_mₑ": {"in the ab plane": 0.12, "along c": 0.19}, "electron_density_of_states_mass_mₑ": 0.12, "effective_density_of_conduction_states_at_300_K_per_cm3": 1.1e+18, "conduction_bottom_at": "Γ", "distance_to_the_next_conduction_band_eV": 2.88, "hole_mass_mₑ": 1.4, "hole_masses_by_direction_mₑ": {"in the ab plane": 0.93, "along c": 31}, "hole_density_of_states_mass_mₑ": 4.7, "effective_density_of_valence_states_at_300_K_per_cm3": 2.5e+20, "valence_top_at": "zone-boundary point k = (0, 0, 1.5)", "distance_to_the_next_valence_band_eV": 0.0}, "ground_state": {"method": "r²SCAN+rVV10", "program": "dft", "energy_above_hull_meV_per_atom": 98, "magnetic_order": "none"}, "notes_on_the_results": {"notes": ["Spin–orbit coupling, which is left out, takes much of HSE06's gap, so the real masses may be far from these, and even several times lighter.", "Two bands meet at the valence top, to within 5 meV.", "With spin–orbit coupling HSE06 leaves little or no gap, so the real crystal may be a semimetal without these band edges.", "The remaining notes are on the crystal's structure and ground state.", "Spin–orbit coupling takes the ground state's density of states at the Fermi level from 0.00 to 0.02 per eV per atom."]}, "run_times": {"this_property": ["r²SCAN+rVV10 single point with band energies (4 atoms, 196 k-points, bands at 40 k-points): 16 s on 4 vCPUs (Intel Xeon).", "r²SCAN+rVV10 single point with band energies, 5 runs (4 atoms, 196 k-points): from 8 s (bands at 247 k-points) to 12 s (bands at 320 k-points) on 16 vCPUs (Intel Xeon), summing to 51 s.", "BoltzTraP2, band interpolation and Boltzmann transport (4 atoms, 3 bands, 752 irreducible k-points): 32 s on 4 vCPUs (AMD EPYC).", "Together these used 17 vCPU-minutes."]}}